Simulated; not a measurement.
{"formula": "ZnMn2O4", "space_group": "I4_1/amd", "property": "vacancy", "of": {"defect": "O vacancy", "charge": 0}, "method": {"name": "r²SCAN+U (U = 1.7 eV on Mn) supercell, relaxed in a fixed cell", "program": "dft", "known_error": ""}, "notes": ["It is in an antiferromagnetic supercell of 84 atoms that repeats every 10.1 Å.", "With a U, the energy of elemental O has a shift that is fitted to measured formation enthalpies.", "In the compound the chemical potential of O is at most its element's, and wherever it is lower, the vacancy costs less by as much.", "Only the neutral defect was calculated, though in a crystal with a gap a charged one may cost less.", "The remaining notes are on the crystal's structure and ground state.", "In our tests on oxides, the gap in r²SCAN with a U missed measured ones by 0.5 eV on average, and was about as often too wide as too narrow.", "r²SCAN+U can choose the wrong magnetic order, or give one to a crystal that really has none."], "caution": "The crystal's structure or ground state is in some doubt; see the notes after the results.", "structure": {"origin_choice": 2, "cell": {"a": 5.721, "c": 9.265}, "sites": [["Zn", "4a", 0, 0.75, 0.125], ["Mn", "8d", 0, 0, 0.5], ["O", "16h", 0, 0.0237, 0.2546]], "relaxed_in": "r²SCAN+U (U = 1.7 eV on Mn)", "starting_structure": "a measured one from the Crystallography Open Database"}, "values": {"formation_energy_with_its_atom_put_in_its_element_eV": 4.15, "element_as": "O₂'s fitted energy", "change_of_net_moment_muB": 0.0}, "ground_state": {"method": "r²SCAN+U", "program": "dft", "energy_above_hull_meV_per_atom": 0, "magnetic_order": "antiferromagnetic"}, "notes_on_the_results": {"notes": ["Relaxing moves the nearest atoms: 3 Mn by 0.05 Å outwards on average; 1 Zn by 0.43 Å outwards. The only distance that shortens by 0.4 Å or more, to under 3.6 Å, is Zn–Zn, from 3.68 to 3.28 Å.", "The crystal's gap in r²SCAN+U is 1.48 eV, and the vacancy leaves 2.0 electrons in it, about 0.5 eV above the valence band.", "Taken as a simple anion's, the vacancy frees two electrons. A U can hold them on single atoms, so relaxations were started with them on chosen atoms, and with none chosen. In the lowest, they go partly to 2 Mn at 1.9 Å from the empty site. The moment within those atoms' spheres is 3.8 μB, against 3.3 in the crystal. Every start ended in that state. Other placements may be lower.", "A learned potential (PET-OMat) gave DFT its first guess. It also pushed the atoms around this vacancy to look for other minima, and the lowest that it reached in that way led DFT to the same energy as another starting structure.", "The remaining notes are on the crystal's structure and ground state.", "In its magnetic order, a distortion strains the crystal by up to 0.4%, which is averaged out in the structure that is given."]}, "run_times": {"this_property": ["The learned potential PET-OMat, relaxations of a supercell with a vacancy (83 atoms, 1 defect position): 50 s on 16 vCPUs (AMD EPYC).", "r²SCAN+U relaxation in a fixed cell, 7 runs (8 k-points, spin-polarised): from 76 s (83 atoms, 5 steps) to 2.2 min (83 atoms, 8 steps) on 16 vCPUs (AMD EPYC), summing to 12 min.", "r²SCAN+U single point (14 atoms, 48 k-points, spin-polarised): 12 s on 4 vCPUs (AMD EPYC).", "r²SCAN+U single point, 2 runs (spin-polarised): 13 s (14 atoms, 162 k-points) and 2.1 min (83 atoms, 3×3×3 k-mesh) on 16 vCPUs (AMD EPYC).", "Together these used 4.0 vCPU-hours.", "Its runs, timed or not, include those on the perfect crystal, but not any shared ones behind its element's energy."]}}